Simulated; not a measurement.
{"subject": "Segregation of Pb to the coincidence interface of Mo(001) with TiN(001)", "series": ["Guests at the coincidence interface of Mo(001) with TiN(001), in which the guest changes", "Pb at the interfaces of Mo (bcc), in which the other material or the faces that meet changes"], "method": "Plane-wave PAW r²SCAN, at a cutoff of 510 eV, with no spin–orbit coupling, zero-point energy or entropy. The periodic cell has 146 sites and one guest for every 0.79 nm² of the interface, 8.9 Å from its images. Its size is fixed, and its second interface, whose atoms are held, is 15.0 Å away across the Mo. The learned potential PET-MAD proposed forms at the interface from 28 starts. r²SCAN relaxed 5 of those forms, mostly the likeliest to be lowest. The perfect crystal, in a cell of 128 sites, was searched likewise. The starts had the guest both on sites and in holes, and an atom that it replaces goes to the perfect crystal. The interface has more symmetry than the whole cell, so some of the forms that were relaxed may be near copies. Only the lowest of any that match is listed. A guest beside a vacancy wasn't tried, and a large one may lie lower there. Nor was it tried on the sites of the TiN or inside that, where it may lie lower. Relaxations ran to 0.015 eV/Å, looser than the program's default, on 5 k-points with a Gaussian smearing of 0.25 eV. Each energy is a single point on 33 k-points, at a smearing of 0.15 eV, with a search for lower electronic states, extrapolated to no smearing. In those the program solves a few k-points and interpolates to the rest, which isn't its default, and the search's trials take a coarser mesh. The other cells' meshes are about as dense. The other methods are such single points on r²SCAN's lowest structures, scaled to their own volume of Mo: PBEsol (480 eV, lengths × 0.9932) and RPBE (480 eV, lengths × 1.008). Neighbours are an element's atoms up to 1.25 times as far as its nearest. A segregation energy is a form's energy less that of the guest's lowest form in the perfect crystal, so a negative one means that the interface binds it. Whether the guest would dissolve or precipitate isn't tested.", "known_errors": "In our tests on 6 cases at interfaces, twice the area moved the lowest segregation energy by 0.04 eV on average (8% of the mean size, and at most 0.11 eV), and the change in the work of separation by 0.07 eV on average (8% of the mean size, and at most 0.18 eV). Harder searches on other potentials found a form over 0.05 eV lower, in the bulk or at the interface, in none of 20 random cases, and on the faces in 4 of 20. None of those tests had a compound wire or SiO2. ", "lab_check": "Too few measurements could be compared to pass or fail our segregation energies at interfaces. Against the only one, a loosely measured enthalpy at Al's interface with Al₂O₃, r²SCAN bound the guest too weakly, by 57% of the measured size.", "clean_interface": {"method": "r²SCAN", "surface_cells_of_wire_and_partner": [8, 9], "angle_between_their_shortest_lattice_vectors_deg": 45.0, "wire_strain_percent": 0, "partner_principal_strains_percent": [-0.7, -0.7], "wire_thickness_A": 15.0, "partner_thickness_A": 8.7, "wire_atoms_in_a_full_layer": 8, "wire_atoms_added_at_the_interface": 2, "wires_outer_layers": [{"atoms": 10, "spacing_from_the_partners_first_layer_A": 2.23}], "pairs_across_the_interface": {"Mo-N": {"shortest_A": 2.03, "within_2.7_A": {"pairs_per_nm2": 11.3, "mean_A": 2.19}}, "Mo-Ti": {"shortest_A": 2.56, "within_3.77_A": {"pairs_per_nm2": 46.6, "mean_A": 3.04}}}, "work_of_separation_J_m2": 2.38, "parted_face": "The faces keep the interface's own arrangement or number of atoms, so they aren't both perfect.", "work_of_adhesion_against_a_perfect_face_J_m2": 2.26, "work_of_parting_one_layer_within_the_wire_J_m2": 4.89, "found_by": "learned potentials' searches over translations and the number of the wire's atoms, with the lowest forms relaxed in r²SCAN. The orientation and termination were chosen, and the interface was kept sharp."}, "in_the_perfect_crystal": [{"form": "in place of Mo", "r²SCAN": {"site_without_the_guest": {"neighbours": "14 Mo at a mean 2.91 Å", "Voronoi_volume_A3": 15.6}, "guest_to_neighbours_A": {"Mo": [2.82, 2.82, 2.82, 2.82, 2.82, 2.82, 2.82, 2.82, 3.15, 3.15, 3.15, 3.15, 3.15, 3.15]}, "guest_Voronoi_volume_A3": 16.8, "largest_move_of_the_host_A": 0.09, "guest_Bader_charge_e": -0.39}}], "at_the_interface": [{"form": "in place of Mo, 1.8 Å from the plane", "r²SCAN": {"site_without_the_guest": {"neighbours": "1 Ti at a mean 2.56 Å, 9 Mo at a mean 2.73 Å and 4 N at a mean 3.54 Å", "Voronoi_volume_A3": 15.3}, "guest_to_neighbours_A": {"Ti": [2.77], "Mo": [2.81, 2.81, 2.82, 2.82, 2.92, 2.92, 2.93, 2.93, 3.0], "N": [3.31, 3.31, 3.32, 3.32]}, "guest_Voronoi_volume_A3": 18.1, "largest_move_of_the_host_A": 0.5, "guest_Bader_charge_e": -0.56, "segregation_energy_eV": -1.87}}, {"form": "in place of Mo, 1.2 Å from the plane", "r²SCAN": {"site_without_the_guest": {"neighbours": "1 N at a mean 2.32 Å, 7 Mo at a mean 2.81 Å and 4 Ti at a mean 3.15 Å", "Voronoi_volume_A3": 16.3}, "guest_off_that_site_A": 0.34, "guest_to_neighbours_A": {"Mo": [2.73, 2.73, 2.75, 2.76, 2.96, 2.96, 3.01, 3.18, 3.36], "Ti": [2.84, 3.46, 3.46], "N": [2.84]}, "guest_Voronoi_volume_A3": 18.2, "largest_move_of_the_host_A": 0.23, "guest_Bader_charge_e": -0.42, "segregation_energy_eV": -1.18}}, {"form": "in place of Mo, 1.3 Å from the plane (the roomiest site)", "r²SCAN": {"site_without_the_guest": {"neighbours": "1 N at a mean 2.35 Å, 9 Mo at a mean 3.00 Å and 4 Ti at a mean 3.19 Å", "Voronoi_volume_A3": 17.7}, "guest_to_neighbours_A": {"N": [2.59], "Mo": [2.88, 2.88, 2.88, 2.89, 3.21, 3.21, 3.21, 3.22, 3.33, 3.53, 3.54, 3.56, 3.56], "Ti": [3.24, 3.24, 3.24, 3.24]}, "guest_Voronoi_volume_A3": 19.5, "largest_move_of_the_host_A": 0.2, "guest_Bader_charge_e": -0.01, "segregation_energy_eV": -0.69}}, {"form": "in place of Mo, 0.8 Å from the plane (the tightest site)", "r²SCAN": {"site_without_the_guest": {"neighbours": "1 N at a mean 2.03 Å and 4 Mo at a mean 2.58 Å", "Voronoi_volume_A3": 15.1}, "guest_to_neighbours_A": {"N": [2.45], "Mo": [2.58, 2.69, 2.88, 2.88, 3.15, 3.15], "Ti": [2.97, 2.98, 3.23, 3.23]}, "guest_Voronoi_volume_A3": 18.2, "largest_move_of_the_host_A": 0.34, "guest_Bader_charge_e": -0.39, "segregation_energy_eV": -0.12}}], "lowest_form": {"segregation_energy_eV": {"r²SCAN": -1.87, "PBEsol": -1.74, "RPBE": -1.7}, "agreement": "The methods agree on the sign. In r²SCAN, PBEsol and RPBE the interface binds the guest. They span 0.17 eV, or 9% of the largest."}, "cohesion": {"method": "The cell is parted between its two materials by 13 Å of vacuum, with a dipole correction, and relaxed. The change in the work of separation is the guest's energy on the faces less that in its lowest form at the interface (Rice and Wang's measure), so a positive one strengthens it and a negative one embrittles it. This is ideal brittle parting, with no plasticity, and it matters only as far as the guest gathers there. r²SCAN relaxed 4 of the potential's forms on the faces. Some places that would also draw an added Mo atom out of the perfect crystal aren't counted for an added guest. The two materials stay joined at the cell's second interface.", "lab_check": "This sort missed its lab check, of the sign of a guest's effect on adhesion. With the guest in the lowest form that counted on either face, r²SCAN (in some cases r²SCAN+rVV10) had the right sign in 12 of 13 cases where it lowers a measured adhesion, and in 6 of 11 where it raises one (3 of 11 before we found values on oxides' faces unsound, and stopped counting them). With the guest kept on the wire's face those were 9 of 13 and 9 of 11. Most of the measurements are loose, and a bare face can be far more reactive than a real one.", "with_the_guest_on_the_face_of_the_wire": {"form": "in place of Mo, 0.5 Å beyond the outermost plane of the face of Mo", "r²SCAN": {"site_without_the_guest": {"neighbours": "5 Mo at a mean 2.62 Å"}, "guest_off_that_site_A": 0.48, "guest_to_neighbours_A": {"Mo": [2.93, 2.93, 2.93, 2.94, 3.12, 3.3]}, "largest_move_of_the_host_A": 0.14, "guest_Bader_charge_e": -0.34, "change_in_work_function_eV": 0.32, "segregation_energy_eV": -4.23}, "change_in_work_of_separation_eV_per_guest": {"r²SCAN": -2.35, "PBEsol": -2.38, "RPBE": -2.39}, "at_this_coverage": {"r²SCAN": {"J_m2": -0.47, "percent_of_the_clean_work": -19.9}}, "agreement": "The methods agree on the sign. In r²SCAN, PBEsol and RPBE it lowers the work of separation of the interface. They span 0.04 eV, or 2% of the largest."}, "with_the_guest_on_the_face_of_the_other_material": {"form": "added, 2.2 Å beyond the outermost plane of the face of TiN", "r²SCAN": {"guest_to_neighbours_A": {"N": [2.31], "Ti": [3.14, 3.14, 3.14, 3.14]}, "largest_move_of_the_host_A": 0.1, "guest_Bader_charge_e": -0.2, "change_in_work_function_eV": 0.75, "segregation_energy_eV": -1.58}, "change_in_work_of_separation_eV_per_guest": {"r²SCAN": 0.29, "PBEsol": 0.38, "RPBE": 0.11}, "at_this_coverage": {"r²SCAN": {"J_m2": 0.06, "percent_of_the_clean_work": 2.5}}, "agreement": "The methods agree on the sign. In r²SCAN, PBEsol and RPBE it raises the work of this parting, which isn't the easiest. They span 0.27 eV, or 71% of the largest."}}, "structure": {"about": "The lowest form at the interface, relaxed in r²SCAN, in Å, from the guest outwards. The interface is normal to z.", "cell": [[6.301, 6.301, 0.0], [-6.301, 6.301, 0.0], [-0.391, -0.391, 23.641]], "atoms": "Pb 0.00 0.00 0.00; Ti -0.01 -0.01 2.77; Mo 1.69 1.68 -1.49; Mo -1.70 1.68 -1.48; Mo 1.68 -1.70 -1.48; Mo -1.69 -1.70 -1.48; Mo 0.00 2.92 0.22; Mo 0.00 -2.91 0.24; Mo -2.92 -0.01 0.24; Mo 2.92 -0.01 0.22; Mo -0.01 -0.01 -3.00; N -2.12 -0.01 2.54; N -0.01 -2.12 2.54; N -0.01 2.10 2.57; N 2.11 -0.01 2.57; Ti 2.03 2.02 2.72; Ti -2.04 2.03 2.72; Ti -2.04 -2.05 2.71; Ti 2.03 -2.05 2.72; Mo 0.00 3.12 -3.04; Mo 3.12 -0.01 -3.04; Mo -3.13 -0.01 -3.03; Mo 0.00 -3.13 -3.03; Mo -2.24 4.06 0.74; Mo -4.08 2.22 0.73; Mo -2.24 -4.08 0.73; Mo -4.08 -2.24 0.73; N 0.00 -0.01 4.79; Ti -0.01 4.23 2.68; Ti 4.24 -0.01 2.68; Ti -4.25 -0.01 2.69; Ti -0.01 -4.26 2.69; Mo 1.57 1.57 -4.62; Mo -1.58 1.57 -4.62; Mo 1.57 -1.58 -4.62; Mo -1.58 -1.58 -4.63; Ti -2.11 -0.01 4.78; Ti 0.00 -2.12 4.78; Ti -0.01 2.10 4.80; Ti 2.10 -0.01 4.80; Mo -1.48 4.82 -1.56; Mo 1.47 4.83 -1.56; Mo 4.83 1.47 -1.56; Mo -4.84 1.46 -1.56; Mo 3.15 3.15 -3.05; Mo -3.16 3.14 -3.05; N -2.11 4.19 2.76; N -4.21 2.09 2.75; N -4.21 -2.11 2.74; N -2.11 -4.21 2.74; N -2.11 -2.11 4.76; N 2.10 2.09 4.79; N -2.11 2.09 4.79; N 2.10 -2.11 4.79; Mo -0.01 -0.01 -6.15; Mo -6.30 -0.01 0.28; N -0.01 4.19 4.80; N -4.21 -0.01 4.79; N 4.19 -0.01 4.80; N -0.01 -4.21 4.79; Ti -2.11 4.19 4.78; Ti -4.21 -2.11 4.76; Ti -2.11 -4.21 4.76; Ti -4.21 2.09 4.78; Mo -1.59 4.71 -4.62; Mo 1.57 4.71 -4.64; Mo 4.72 1.57 -4.64; Mo -4.73 1.57 -4.64; N -6.31 -0.01 2.61; Ti -0.02 -0.02 6.86; Mo 0.00 3.13 -6.17; Mo 3.14 -0.01 -6.17; Mo -3.15 -0.01 -6.18; Mo -0.01 -3.15 -6.18; Mo 0.00 6.30 -3.10; N -2.11 0.00 6.90; N -0.01 2.10 6.91; N 0.00 -2.11 6.90; N 2.10 -0.01 6.91; Ti -2.12 -2.12 6.91; Ti 2.12 2.11 6.91; Ti -2.11 2.12 6.93; Ti 2.13 -2.11 6.93; Mo 3.15 3.14 -6.17; Mo -3.16 3.14 -6.17; Ti -6.31 -0.01 4.84; Mo 1.57 1.57 -7.77; Ti -4.19 -0.03 6.92; Ti -0.02 -4.19 6.92; Mo -1.58 1.56 -7.78; Mo 1.56 -1.59 -7.78; Mo -1.58 -1.58 -7.80; Ti -0.02 4.19 6.97; Ti 4.20 -0.03 6.97; N -4.21 2.09 6.90; N -4.22 -2.11 6.93; N -2.11 -4.22 6.93; N -2.10 4.20 6.94; Mo 0.00 6.30 -6.18; N -0.02 -0.02 9.07; Mo -1.58 4.72 -7.73; Ti 0.04 2.04 8.97; Ti 2.04 0.04 8.97; Ti -2.09 0.01 8.98; Ti 0.01 -2.10 8.98; Mo 1.58 4.72 -7.77; Mo 4.72 1.58 -7.77; Mo -4.73 1.57 -7.78; Mo -0.01 -0.02 -9.32; N -2.10 -2.10 8.87; N -6.31 -0.01 6.91; N 2.12 2.12 9.05; N -2.13 2.11 9.07; N 2.11 -2.13 9.07; Mo 0.00 3.13 -9.30; Mo 3.13 0.00 -9.30; Mo -3.15 -0.01 -9.32; Mo -0.01 -3.15 -9.32; N -4.17 -0.02 9.07; N -0.02 -4.17 9.07; N -0.03 4.18 9.18; N 4.18 -0.04 9.18; Ti -4.25 2.05 8.97; Ti -2.10 4.20 9.07; Ti -4.25 -2.10 9.07; Ti -2.10 -4.26 9.07; Mo -3.17 3.13 -9.32; Mo 3.15 3.15 -9.32; Ti -6.24 0.06 8.94; Mo 1.56 1.56 -10.94; Mo -1.58 1.55 -10.95; Mo 1.55 -1.58 -10.95; Mo -1.58 -1.59 -10.99; Mo -0.34 -0.34 11.22; Mo 0.01 6.30 -9.30; Mo -0.50 2.98 11.27; Mo 2.98 -0.50 11.27; Mo -3.66 -0.36 11.22; Mo -0.35 -3.66 11.22; Mo 2.65 2.65 11.21; Mo -1.59 4.71 -10.76; Mo 1.59 4.72 -10.91; Mo 4.72 1.59 -10.91; Mo -4.73 1.57 -10.94; Mo -3.39 2.91 11.22; Mo -0.58 5.72 11.30"}, "run_times": ["relaxations with the learned potential PET-MAD, which propose the guest's sites, 3 runs (128 to 146 atoms): 133 to 183 s each on 16 vCPUs (Intel Xeon).", "r²SCAN relaxation, 11 runs (128 to 146 atoms): 151 to 1,440 s each on 8 vCPUs (AMD EPYC, AMD EPYC 9755).", "r²SCAN single point, with a search for lower electronic states, in the DFT code, 3 runs (128 to 146 atoms): 35 to 78 s each on one H200.", "r²SCAN single point, with a search for lower electronic states, in the DFT code, 6 runs (128 to 146 atoms): 688 to 1,194 s each on 16 vCPUs (AMD EPYC, AMD EPYC 9755, Intel Xeon 6975P-C).", "PBEsol stresses of the perfect crystal, for its lattice, in the DFT code (1 atoms): 5 s on 16 vCPUs (AMD EPYC).", "PBEsol single point, with a search for lower electronic states, in the DFT code, 7 runs (128 to 147 atoms): 26 to 42 s each on one H100.", "PBEsol single point, with a search for lower electronic states, in the DFT code (128 atoms): 269 s on 16 vCPUs (AMD EPYC).", "RPBE stresses of the perfect crystal, for its lattice, in the DFT code (1 atoms): 4 s on 16 vCPUs (AMD EPYC).", "RPBE single point, with a search for lower electronic states, in the DFT code, 5 runs (128 to 147 atoms): 21 to 39 s each on one H100.", "RPBE single point, with a search for lower electronic states, in the DFT code (128 atoms): 164 s on 16 vCPUs (AMD EPYC).", "RPBE single point, with a search for lower electronic states, in the DFT code, 2 runs (146 atoms): 24 to 34 s each on one H200.", "r²SCAN relaxation (146 atoms): 21 s on one H200.", "r²SCAN relaxation, 5 runs (146 to 147 atoms): 19 to 29 s each on one H100.", "r²SCAN single point, with a search for lower electronic states, in the DFT code, 3 runs (146 to 147 atoms): 79 to 85 s each on one H100."]}